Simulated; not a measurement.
{"formula": "Tb2Ru3Si5", "space_group": "Ibam", "property": "Mössbauer parameters", "of": {"nucleus": "99Ru"}, "method": {"name": "r²SCAN", "program": "our DFT code", "known_error": "In our tests its isomer shifts missed 11 measured ones by 0.06 mm/s on average, of a range of 1.9."}, "notes": ["The parameters are for atoms at rest. Velocities are for the γ ray of 89.4 keV. The coupling is eQVzz, for the excited level's tabulated quadrupole moment Q of +231 mb (Stone, IAEA, INDC(NDS)-0833, 2021). A site's number counts its element's sites in the structure's order.", "The isomer shift is against Ru metal, from the density at the nucleus by a straight line that is fitted to the measured shifts of 11 sites. Four of those are complex ions, which we calculated in salts of our own choice. We haven't compared this nucleus's calculated couplings with measured ones. Any hyperfine field from the 4f moments of Tb is left out.", "Where the asymmetry is near 1, the signs and Vzz's axis say little.", "The remaining notes are on the crystal's structure and ground state.", "A real form can lie above another if it is made at high pressure or temperature. DFT can also misrank two forms, as r²SCAN puts rutile above anatase, and hcp Co above bcc.", "Tb is calculated as trivalent, with its 4f electrons held in the core, so their moment and levels are left out. Its PAW file is pslibrary's, regenerated with an added f projector that was set by agreement with VASP."], "caution": "Some of these results are doubtful; see the notes after them.", "values": {"sites": {"Ru1": {"isomer_shift_mm_per_s": -0.32, "quadrupole_coupling_mm_per_s": 0.58, "Vzz_1e21_V_per_m2": 7.55, "asymmetry": 0.97}, "Ru2": {"isomer_shift_mm_per_s": -0.24, "quadrupole_coupling_mm_per_s": 0.32, "Vzz_1e21_V_per_m2": 4.17, "asymmetry": 0.68, "Vzz_axis": "along c"}}, "mean_isomer_shift_mm_per_s": -0.27}, "structure": {"cell": {"a": 9.604, "b": 12.097, "c": 5.591}, "sites": [["Tb", "8j", 0.2321, 0.3651, 0], ["Ru", "4a", 0, 0, 0.25], ["Ru", "8j", 0.0933, 0.6456, 0], ["Si", "4b", 0.5, 0, 0.25], ["Si", "8g", 0, 0.2086, 0.25], ["Si", "8j", 0.1674, 0.0964, 0]], "relaxed_in": "r²SCAN", "starting_structure": "a calculated one from the Materials Project"}, "ground_state": {"method": "r²SCAN", "program": "our DFT code", "energy_above_hull_meV_per_atom": 10, "magnetic_order_without_4f_moments": "none"}, "notes_on_the_results": {"notes": ["At Ru1 the asymmetry is so near 1 that the quadrupole coupling and Vzz have no sign.", "By Löwdin's projections, Ru1's d orbitals hold 7.51 electrons, and dxy + dx²−y² − (dxz + dyz)/2 − dz² is +0.13, with z along the axis of Vzz; Ru2's d orbitals hold 7.57 electrons, and dxy + dx²−y² − (dxz + dyz)/2 − dz² is −0.02, with z along the axis of Vzz. These counts move charge from anions to cations, so they compare only between sites with like neighbours, and to about 0.03 electron. A positive imbalance makes Vzz more positive, but uneven p orbitals, which aren't counted, often outweigh it.", "The remaining notes are on the crystal's structure and ground state.", "The crystal lies 10 meV per atom above another structure of this formula, one built by analogy with a form of Sm₂Ru₃Si₅, in space group P4/mnc."]}, "run_times": {"this_property": ["Our DFT code, r²SCAN single point with electric field gradients, 2 runs (20 atoms): 12 s (288 k-points) and 21 s (576 k-points) on 16 vCPUs (AMD EPYC).", "Our DFT code, r²SCAN single point (20 atoms, 288 k-points): 19 s on 16 vCPUs (AMD EPYC).", "Together these used 14 vCPU-minutes."]}}